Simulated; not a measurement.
{"formula": "Sc4Ag3Al", "space_group": "P4/mmm", "property": "relaxed structure and formation energy", "method": {"name": "r²SCAN", "program": "dft", "known_error": "On alloys and other crystals with few anions or none in our tests, it missed measured formation enthalpies by 0.05 eV per atom and volumes by 1.5% on average. Its competing phases and elements may have used one too. Put on one zero, their energies agreed within 0.13 meV per atom in nine of ten, but about one magnetic run in fifty ended in another state."}, "notes": ["A learned potential took the relaxation's first steps, and DFT finished it. No distortion of lower symmetry was looked for, except any that an order of spins or orbitals brings, so the crystal may be unstable against one.", "The hull is built from a list of measured and predicted phases of these elements, in the same method. Most of those were relaxed by a learned potential and then loosely by DFT, which in a few left the potential's cell as it was.", "In our tests the cohesive energies of 22 transition metals missed by 0.4 eV per atom on average, and a compound carries its elements' errors in proportion.", "The states at the Fermi level are averaged over about 0.1 eV.", "A label such as Sc1 counts that element's sites, in the structure's order.", "The formation energy is relative to hcp Sc (ferromagnetic in r²SCAN, unlike the real metal; the moments lower it by about 40 meV per atom), fcc Ag and fcc Al.", "Our list of phases has no other structure of this formula, so none was compared."], "structure": {"cell": {"a": 3.416, "c": 13.573}, "sites": [["Sc", "2g", 0, 0, 0.1253], ["Sc", "2g", 0, 0, 0.3752], ["Ag", "1c", 0.5, 0.5, 0], ["Ag", "2h", 0.5, 0.5, 0.2539], ["Al", "1d", 0.5, 0.5, 0.5]], "relaxed_in": "r²SCAN", "before_relaxation": {"source": "a calculated one from the Alexandria database", "space_group": "P4/mmm", "cell": {"a": 3.411, "c": 13.798}, "sites": [["Sc", "2g", 0, 0, 0.1259], ["Sc", "2g", 0, 0, 0.3765], ["Ag", "1c", 0.5, 0.5, 0], ["Ag", "2h", 0.5, 0.5, 0.2537], ["Al", "1d", 0.5, 0.5, 0.5]]}}, "values": {"formation_energy_eV_per_atom": -0.321, "energy_above_hull_meV_per_atom": 1, "cohesive_energy_eV_per_atom": 3.86, "band_gap_eV": 0.0, "states_at_fermi_level_per_eV_per_atom": 0.66, "unenhanced_sommerfeld_coefficient_mJ_per_K2_per_mol_of_atoms": 1.56, "density_g_per_cm3": 5.56, "volume_Å3_per_atom": 19.8, "magnetic_order": "none", "dimensions_of_bonding": 3, "is_polar": false, "nearest_neighbours_Å": {"Sc–Ag": 2.92, "Sc–Al": 2.95}, "neighbours": {"Sc1": "8 Ag (4 at 2.95 and 4 at 2.98 Å) and 6 Sc (1 at 3.39, 1 at 3.40 and 4 at 3.42 Å)", "Sc2": "4 Ag at 2.92 Å, 4 Al at 2.95 Å and 6 Sc (2 at 3.39 and 4 at 3.42 Å)", "Ag1": "8 Sc at 2.95 Å and 6 Ag (4 at 3.42 and 2 at 3.45 Å)", "Ag2": "8 Sc (4 at 2.92 and 4 at 2.98 Å), 1 Al at 3.34 Å and 5 Ag (4 at 3.42 and 1 at 3.45 Å)", "Al": "8 Sc at 2.95 Å and 2 Ag at 3.34 Å"}, "shortest_distances_of_other_pairs_Å": {"Al–Al": 3.42}, "lowest_mixture_of_other_formulas": [{"formula": "Sc3Ag2Al", "space_group": "Cmmm", "share_of_atoms": 0.75, "formation_energy_eV_per_atom": -0.342, "structure_is_by_analogy": true}, {"formula": "ScAg", "space_group": "Pm-3m", "share_of_atoms": 0.25, "formation_energy_eV_per_atom": -0.266, "structure_is_from": "the Materials Project"}], "energy_above_that_mixture_meV_per_atom": 1}, "notes_on_the_results": {"notes": ["The relaxed crystal is itself among the listed phases, one from Alexandria.", "No lower state came from starting with parallel or opposed spins."]}, "run_times": {"relaxation_and_ground_state": ["The learned potential PET-MAD, first guess at the structure, which DFT may not use (8 atoms): 13 s on 4 vCPUs (AMD EPYC).", "r²SCAN single point, 11 runs: from 9 s (8 atoms, 64 k-points, spin-polarised) to 27 s (16 atoms, 100 k-points, spin-polarised, light settings) on 4 vCPUs (AMD EPYC), summing to 3.0 min.", "r²SCAN relaxation (8 atoms, 256 k-points, 5 steps): 24 s on 4 vCPUs (AMD EPYC).", "r²SCAN single point with band energies (8 atoms, 256 k-points, bands at 162 k-points): 9 s on 16 vCPUs (AMD EPYC).", "Together these used 17 vCPU-minutes."]}}